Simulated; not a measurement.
{"formula": "Sn", "space_group": "I4/m", "property": "electric field gradients and quadrupole couplings", "method": {"name": "r²SCAN", "program": "dft", "known_error": "In our tests on 74 crystals, 83 quadrupole couplings of various elements lay typically 10% from the measured ones, and within 25% four times in five, though small ones can be far off."}, "notes": ["The gradients are for atoms at rest. Vzz is the tensor's principal value of largest size. A site's number counts its element's sites in the structure's order.", "Spin–orbit coupling is left out, which can move the gradients at and beside Sn. In our tests it moved some heavy elements' by next to nothing, and Bi's in Bi₂Se₃ by over half.", "The remaining notes are on the crystal's structure and ground state.", "r²SCAN puts grey tin, the reference for Sn, about 0.1 eV per atom too far below white tin, the metal (against the real difference in Mehl et al., arXiv:2010.07168). So a metal's formation energy can be about 0.1 eV too high for each Sn atom, as our fit to measured intermetallics also finds, with a wide scatter. That changes its energy above the hull only where elemental Sn is a competing phase."], "caution": "The crystal's structure or ground state is in some doubt; see the notes after the results.", "values": {"sites": {"Sn1": {"Vzz_1e21_V_per_m2": -5.72, "asymmetry": 0.38, "Vzz_axis": "at right angles to c (towards a neighbouring Sn)"}, "Sn2": {"Vzz_1e21_V_per_m2": 6.13, "asymmetry": 0.66, "Vzz_axis": "along c (towards a neighbouring Sn)"}}}, "structure": {"cell": {"a": 11.766, "c": 3.235}, "sites": [["Sn", "8h", 0.1169, 0.3702, 0], ["Sn", "8h", 0.3669, 0.6234, 0]], "relaxed_in": "r²SCAN", "starting_structure": "a calculated one from the Alexandria database"}, "ground_state": {"method": "r²SCAN", "program": "dft", "energy_above_hull_meV_per_atom": 183, "magnetic_order": "none"}, "notes_on_the_results": {"notes": ["By Löwdin's projections, Sn1's p orbital along the axis of Vzz holds 0.82 electrons, and the two across it 0.75 each on average; Sn2's p orbital along the axis of Vzz holds 0.79 electrons, and the two across it 0.83 each on average. These counts move charge from anions to cations, so they compare only between sites with like neighbours, and to about 0.03 electron. In our tests an imbalance of under 0.2 electron followed the gradient poorly.", "The remaining notes are on the crystal's structure and ground state.", "Another structure of this formula, a measured one (COD 9008568) in space group Fd-3m, lies 183 meV per atom below the crystal."]}, "run_times": {"this_property": ["r²SCAN single point with electric field gradients, 2 runs (8 atoms): 11 s (1,029 k-points) and 32 s (1,715 k-points) on 16 vCPUs (Intel Xeon).", "r²SCAN single point (8 atoms, 375 k-points): 44 s on 4 vCPUs (Intel Xeon).", "Together these used 14 vCPU-minutes."]}}